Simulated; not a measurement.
{"formula": "YCo4Sn12", "space_group": "Im-3", "property": "Mössbauer parameters", "of": {"nucleus": "119Sn"}, "method": {"name": "r²SCAN", "program": "dft", "known_error": "In our tests its isomer shifts missed 27 measured ones by 0.12 mm/s on average, and its splittings were typically a quarter off, and too large for tin(II)."}, "notes": ["The parameters are for atoms at rest. Velocities are for the γ ray of 23.87 keV. The splitting has the sign of eQVzz, for the excited level's tabulated quadrupole moment Q of −132 mb (Stone, IAEA, INDC(NDS)-0833, 2021).", "The hyperfine field rests on the calculated magnetic order, leaves out its orbital and dipolar parts, and isn't given as a value. At Sb in Pd₂MnSb it was 15% too large (Phys. Rev. C 13, OSTI 7362589).", "The isomer shift is against CaSnO₃ or SnO₂, from the density at the nucleus by a straight line that is fitted to the measured shifts of 27 sites. How well it ranks similar crystals hasn't been tested.", "Spin–orbit coupling is left out, which can move the gradients at and beside Sn. In our tests it moved some heavy elements' by next to nothing, and Bi's in Bi₂Se₃ by over half.", "The gradients are those of the magnetic state, whose order, uneven filling of the orbitals or slight distortion can give a site a gradient or an asymmetry that the structure's symmetry forbids.", "A range runs over a site's atoms, which the magnetic state makes differ.", "The remaining notes are on the crystal's structure and ground state.", "r²SCAN puts the magnetic metals Cr, Fe and Co too low in energy beside many of their compounds, so one that has been made can seem unstable, most of all where that element is among its competing phases. r²SCAN puts grey tin, the reference for Sn, about 0.1 eV per atom too far below white tin, the metal (against the real difference in Mehl et al., arXiv:2010.07168). So a metal's formation energy can be about 0.1 eV too high for each Sn atom, as our fit to measured intermetallics also finds, with a wide scatter. That changes its energy above the hull only where elemental Sn is a competing phase.", "r²SCAN can give a metal moments that are too large, or that the real one lacks, and can choose the wrong order."], "caution": "The crystal's structure or ground state is in some doubt; see the notes after the results.", "structure": {"cell": {"a": 9.161}, "sites": [["Y", "2a", 0, 0, 0], ["Co", "8c", 0.25, 0.25, 0.25], ["Sn", "24g", 0, 0.1693, 0.331]], "relaxed_in": "r²SCAN", "starting_structure": "a calculated one from the Alexandria database"}, "values": {"sites": {"Sn": {"isomer_shift_mm_per_s": 2.24, "quadrupole_splitting_mm_per_s": 1.78, "Vzz_1e21_V_per_m2": -21.2, "asymmetry": {"from": 0.28, "to": 0.32}, "Vzz_axis": "along ⟨100⟩", "contact_hyperfine_field_T": null}}}, "ground_state": {"method": "r²SCAN", "program": "dft", "energy_above_hull_meV_per_atom": 140, "magnetic_order": "antiferromagnetic", "kind_of_order_is_decided_in_this_method": false}, "notes_on_the_results": {"notes": ["At Sn the calculation gives a contact hyperfine field of size 0.0 to 5.0 T.", "By Löwdin's projections, Sn's valence shell holds 1.53 s and 2.57 p electrons, of which the p orbital along the axis of Vzz holds 0.97 electrons, and the two across it 0.80 each on average. These counts move charge from anions to cations, so they compare only between sites with like neighbours, and to about 0.03 electron. In our tests an imbalance of under 0.2 electron followed the gradient poorly. In a few test crystals an s electron was worth about +3.6 mm/s of shift, and a p electron −0.4.", "The remaining notes are on the crystal's structure and ground state.", "The magnetic order is undecided, since the lowest states are too close to rank with confidence."]}, "run_times": {"this_property": ["r²SCAN single point with electric field gradients, 2 runs (34 atoms, spin-polarised): 2.2 min (128 k-points) and 2.6 min (5×5×5 k-mesh) on 16 vCPUs (Intel Xeon).", "r²SCAN single point (34 atoms, 128 k-points, spin-polarised): 5.0 min on 16 vCPUs (Intel Xeon).", "Together these used 2.6 vCPU-hours."]}}